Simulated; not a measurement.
{"formula": "Na3Ba3BiAs2", "space_group": "P-62m", "property": "effective masses", "method": {"name": "r²SCAN+rVV10 without spin–orbit coupling or phonons, as the bare bands' conductivity masses, averaged over each edge's carriers at 300 K", "program": "The DFT code and BoltzTraP2 26.3.1", "known_error": "Without spin–orbit coupling, masses in compounds of Tl, Pb, Bi, Po or At can be far off, and in our tests on two lead chalcogenides were about four times the measured ones or more."}, "notes": ["A carrier's mass is the harmonic mean over directions.", "The distance to the next band is the least at one k-point, among the states within 0.1 eV of the edge.", "Spin–orbit coupling on its heavy atoms can change the masses markedly.", "The remaining notes are on the crystal's structure and ground state.", "Without spin–orbit coupling, the gap in r²SCAN+rVV10 of a compound of Pb, Bi or Po can be far wider than the real one, as it is in PbTe and Bi₂Te₃.", "With spin–orbit coupling a gap in r²SCAN+rVV10 is usually too narrow, so it needn't be nearer the real one than the gap without."], "values": {"electron_mass_mₑ": 0.35, "electron_masses_by_direction_mₑ": {"in the ab plane": 0.58, "along c": 0.2}, "electron_density_of_states_mass_mₑ": 0.34, "effective_density_of_conduction_states_at_300_K_per_cm3": 4.9e+18, "conduction_bottom_at": "Γ", "distance_to_the_next_conduction_band_eV": 0.17, "hole_mass_mₑ": 0.56, "hole_masses_by_direction_mₑ": {"in the ab plane": 1.4, "along c": 0.25}, "hole_density_of_states_mass_mₑ": 0.63, "effective_density_of_valence_states_at_300_K_per_cm3": 1.3e+19, "valence_top_at": "Γ", "distance_to_the_next_valence_band_eV": 0.07}, "structure": {"cell": {"a": 8.213, "c": 4.883}, "sites": [["Na", "3f", 0.2512, 0, 0], ["Ba", "3g", 0.5682, 0, 0.5], ["Bi", "1b", 0, 0, 0.5], ["As", "2c", "1/3", "2/3", 0]], "relaxed_in": "r²SCAN+rVV10", "starting_structure": "a calculated one from the Open Quantum Materials Database"}, "ground_state": {"method": "r²SCAN+rVV10", "program": "dft", "energy_above_hull_meV_per_atom": 4, "magnetic_order": "none"}, "run_times": {"this_property": ["r²SCAN+rVV10 single point with band energies, 2 runs (9 atoms, 45 k-points): 13 s (bands at 25 k-points) and 27 s (bands at 39 k-points) on 4 vCPUs (Intel Xeon).", "r²SCAN+rVV10 single point with band energies, 4 runs (9 atoms, 45 k-points): from 11 s (bands at 320 k-points) to 25 s (bands at 94 k-points) on 16 vCPUs, summing to 77 s.", "BoltzTraP2, band interpolation and Boltzmann transport (9 atoms, 6 bands, 196 irreducible k-points): 13 s on 4 vCPUs (Intel Xeon).", "Together these used 24 vCPU-minutes."]}}